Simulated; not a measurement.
{"material": "amorphous SiO₂/largely crystalline HfO₂ with an oxide layer of 75% Gd and 25% Ca", "family": "dipole layers between amorphous silica and largely crystalline hafnia", "design": {"dopant": "Gd", "codopant": "Ca", "share": 25}, "added_cations_1e14_per_cm2": {"Ca": 1.81, "Gd": 5.44}, "method": "Learned potentials made this structure. NEP89 quenched the two films, and PET-MAD relaxed them, and then, with every mass set to 25 u, melted the middle of the stack at 5000 K, held it at 3200 K for 4.5 ps, cooled it to 1400 K in 9 ps and then to 100 K, and relaxed it. r²SCAN in VASP at 420 eV (PAW, Γ point, dipole correction) then relaxed it for up to 12 steps, towards 0.12 eV/Å. Atoms tagged 0 stayed where the potentials put them, and those tagged 2 moved as one body. A threshold shift is the vacuum step of a blank, which is the same stack with a layer of HfO₂, less this stack's. The learned potential is poor for open 4f shells, so it melted Y in place of Gd, and only the DFT relaxation tells the two apart. There Gd is trivalent, with its 4f electrons held in the core, so their levels are left out of the gap. Our DFT code has no PAW file of Eu, Gd or Yb with 4f in the core, so VASP calculated these cells. The undoped ones are our DFT code's.", "check_against_measurements": "This method missed its check: for six elements, differences between mean shifts were 0.32 V off, where 0.25 was allowed and predicting no change gives 0.44. That supports a large change's direction, and not its size. The other quantities are unchecked. No measured shift was compared for Ca. Measured with Gd alone, in other stacks: about −0.35 V from a cap of unknown dose, though +0.11 V without the gate's silicon overlayer (Caraveo-Frescas et al., Applied Physics Letters, 2012).", "limits": "There is no silicon channel, gate metal or fixed charge, and the layer was put at the interface by hand. The potentials have no explicit long-range electrostatics. PET-MAD's energies favour large dipoles more than r²SCAN's do, so it probably exaggerates differences between layers. The slab's free faces can set its gap. The melt's height is fixed by an assumed volume for each oxide, which the added thickness mostly repeats.", "note": "This is one small glass. Its step scatters from glass to glass by 0.6 to 1.2 V, depending on the layer, so only the mean of many is a prediction. A state's shares are of its weight inside VASP's PAW spheres, and another division would give other shares.", "zero_of_the_shifts": "The blank only adds HfO₂ to HfO₂, which should shift nothing, yet its vacuum step lies 0.26 ± 0.05 V from that of the stack with no layer, for an unknown cause. So the zero of these shifts is unsure by about that much, and those from the blank were mostly more negative than the measured ones.", "threshold_shift_of_all_cells_V": {"mean": -0.67, "standard_error": 0.079, "cells": 127, "mean_from_the_stack_with_no_layer": -0.409}, "r2SCAN": {"vacuum_step_hafnia_less_silica_eV": -0.912, "slab_gap_eV": 4.215, "highest_filled_state_shares": {"O": 0.94, "Si": 0.0, "Hf": 0.06, "Gd": 0.0, "Ca": 0.0}, "lowest_empty_state_shares": {"O": 0.14, "Si": 0.01, "Hf": 0.34, "Gd": 0.48, "Ca": 0.02}, "threshold_shift_V": -0.768, "largest_force_left_eV_per_angstrom": 0.064, "dopants": {"Ca": {"effective_coordination_number": 5.05, "oxygen_bond_angstrom": 2.422, "share_of_its_oxygens_on_Si": 0.83, "share_of_its_oxygens_on_Hf": 0.33}, "Gd": {"effective_coordination_number": 5.59, "oxygen_bond_angstrom": 2.33, "share_of_its_oxygens_on_Si": 0.48, "share_of_its_oxygens_on_Hf": 0.68}}, "Si_O_Si_bridges": 39, "oxygens_on_one_Si": 18, "O_O_bonds": 0}, "structure_from_the_learned_potentials": {"cell_angstrom": [10.5, 10.5, 29.0], "elements": "O O Si O O Si O Si Si O O O Si O O O O O O O O O O Si O O O O O Si Si O Si Si O O O O Si O O O O Si Si O Si Si Si O O Si Si O Si O O O Si O O O Si O Si O O Si O O O Si O O Hf O O O Hf O Hf O O O O O O Hf O O Hf O O O O O Hf O Hf O Hf O Hf O Hf Hf O Hf Hf Hf O Hf O O Hf O O Hf O Hf O Hf O O O O O O O O Hf Hf O Hf O O O O Hf O Hf O O O O O Gd Gd Ca O O Gd Ca O Gd O Gd Gd O O O O O", "tags": "1011100100000111101111000110011001011110001000101000001011010010000110101212212112111221121111211222112222122221212121221122122111121112222112121111111111111111111", "positions_angstrom": [[7.626, 4.688, 14.84], [4.267, 9.809, 8.687], [2.737, 1.193, 11.772], [0.39, 1.893, 15.074], [1.453, 2.038, 12.147], [1.011, 0.326, 6.64], [6.202, 9.382, 6.766], [6.408, 3.804, 15.497], [4.406, 6.244, 7.108], [1.91, 1.123, 5.538], [3.037, 5.492, 7.499], [6.726, 3.792, 5.079], [10.164, 8.204, 6.527], [1.05, 6.32, 9.917], [6.726, 3.258, 16.984], [9.093, 0.918, 13.542], [9.91, 4.14, 10.002], [7.624, 4.59, 7.497], [2.073, 9.051, 10.189], [7.111, 7.626, 11.532], [4.191, 1.72, 12.396], [2.905, 0.979, 10.172], [8.337, 10.475, 7.757], [10.288, 6.881, 9.068], [7.386, 8.302, 8.805], [1.904, 3.954, 9.282], [8.561, 9.613, 10.842], [5.408, 3.419, 7.36], [9.9, 5.67, 8.062], [1.903, 8.834, 11.794], [6.0, 8.044, 14.385], [10.489, 1.35, 7.345], [3.357, 1.663, 6.065], [0.893, 4.727, 10.299], [8.288, 2.269, 6.425], [1.011, 4.762, 11.946], [2.778, 5.81, 14.396], [4.422, 4.272, 13.079], [7.975, 8.216, 10.31], [9.252, 4.658, 5.575], [2.946, 2.609, 7.346], [0.332, 9.541, 5.914], [2.626, 10.172, 12.484], [2.288, 4.052, 7.674], [7.985, 3.82, 6.107], [8.599, 2.178, 9.061], [8.485, 3.365, 10.162], [4.647, 9.438, 7.146], [2.77, 10.163, 9.227], [0.233, 6.815, 5.892], [1.908, 10.267, 7.864], [6.268, 4.406, 8.35], [8.918, 1.454, 7.663], [4.84, 5.424, 5.742], [4.451, 2.738, 13.653], [10.433, 8.205, 8.141], [5.413, 6.627, 13.662], [6.95, 4.09, 9.834], [7.622, 9.087, 7.42], [9.135, 7.051, 10.16], [4.16, 0.255, 6.293], [5.475, 5.844, 8.317], [9.664, 0.818, 15.039], [4.175, 7.852, 6.899], [10.364, 5.351, 6.53], [8.543, 8.26, 6.367], [1.026, 4.237, 6.673], [4.345, 5.49, 14.182], [0.551, 7.304, 14.973], [4.233, 2.712, 5.149], [8.425, 3.272, 11.774], [5.255, 3.833, 5.764], [2.322, 10.448, 15.979], [6.656, 0.675, 23.861], [4.079, 0.323, 18.779], [6.659, 4.174, 23.871], [1.405, 0.673, 23.862], [8.091, 8.164, 19.074], [2.7, 9.415, 23.492], [9.32, 6.438, 13.079], [9.552, 6.784, 18.737], [9.426, 2.423, 22.102], [7.962, 0.379, 18.768], [0.119, 9.196, 17.984], [8.393, 5.297, 19.179], [9.098, 7.675, 23.914], [6.704, 5.921, 21.909], [6.575, 5.927, 19.743], [5.51, 4.327, 20.135], [6.701, 9.425, 21.904], [1.785, 5.525, 19.818], [0.048, 0.648, 20.254], [2.513, 0.746, 19.942], [5.391, 0.559, 20.246], [6.705, 2.431, 21.907], [9.983, 9.726, 15.336], [1.552, 5.645, 16.135], [1.453, 5.919, 21.909], [2.703, 2.419, 23.495], [6.657, 7.676, 23.863], [6.754, 9.548, 19.817], [2.465, 7.4, 16.599], [7.952, 9.421, 23.488], [4.173, 9.417, 22.102], [0.039, 0.673, 22.388], [7.953, 2.421, 23.492], [9.165, 7.158, 16.817], [7.953, 5.922, 23.494], [2.702, 5.916, 23.497], [0.038, 7.672, 22.388], [3.846, 7.669, 23.919], [1.24, 2.375, 19.785], [3.851, 4.167, 23.921], [0.698, 5.738, 18.057], [5.287, 7.669, 22.392], [0.44, 7.561, 20.171], [4.175, 5.919, 22.109], [0.956, 6.571, 13.075], [1.405, 7.668, 23.864], [0.042, 4.172, 22.392], [3.343, 6.1, 18.843], [1.216, 9.558, 19.764], [9.097, 0.669, 23.913], [9.424, 9.423, 22.096], [2.71, 3.733, 19.598], [3.845, 0.664, 23.915], [1.455, 2.429, 21.908], [5.612, 9.56, 18.108], [0.242, 4.11, 20.279], [0.545, 2.183, 17.868], [2.08, 2.066, 16.343], [5.292, 4.171, 22.396], [5.64, 7.75, 20.225], [1.185, 8.887, 16.294], [5.794, 5.988, 17.941], [4.178, 2.421, 22.108], [1.451, 9.42, 21.905], [9.101, 4.17, 23.915], [5.287, 0.669, 22.389], [0.111, 4.827, 14.855], [8.986, 6.197, 15.012], [1.408, 4.172, 23.87], [6.123, 9.408, 13.531], [9.425, 5.922, 22.105], [5.917, 2.631, 14.408], [2.879, 9.152, 18.636], [10.31, 2.998, 13.056], [4.415, 7.669, 17.703], [4.136, 10.285, 14.396], [2.606, 7.49, 12.337], [2.523, 4.021, 16.65], [8.476, 9.253, 12.883], [7.269, 5.538, 12.126], [0.398, 8.536, 12.369], [4.411, 4.161, 18.185], [3.362, 2.186, 14.713], [8.446, 9.396, 17.12], [8.535, 2.286, 18.031], [4.97, 8.349, 15.587], [7.574, 7.761, 14.796], [5.042, 4.8, 15.539], [8.609, 1.083, 16.259], [3.75, 1.865, 17.609]]}, "structure_after_r2SCAN": {"cell_angstrom": [10.5, 10.5, 29.0], "elements": "O O Si O O Si O Si Si O O O Si O O O O O O O O O O Si O O O O O Si Si O Si Si O O O O Si O O O O Si Si O Si Si Si O O Si Si O Si O O O Si O O O Si O Si O O Si O O O Si O O Hf O O O Hf O Hf O O O O O O Hf O O Hf O O O O O Hf O Hf O Hf O Hf O Hf Hf O Hf Hf Hf O Hf O O Hf O O Hf O Hf O Hf O O O O O O O O Hf Hf O Hf O O O O Hf O Hf O O O O O Gd Gd Ca O O Gd Ca O Gd O Gd Gd O O O O O", "tags": "1011100100000111101111000110011001011110001000101000001011010010000110101212212112111221121111211222112222122221212121221122122111121112222112121111111111111111111", "positions_angstrom": [[7.587, 4.399, 14.782], [4.267, 9.809, 8.687], [2.691, 1.069, 11.769], [0.385, 1.536, 15.038], [1.468, 1.974, 12.19], [1.011, 0.326, 6.64], [6.202, 9.382, 6.766], [6.394, 3.495, 15.448], [4.406, 6.244, 7.108], [1.91, 1.123, 5.538], [3.037, 5.492, 7.499], [6.726, 3.792, 5.079], [10.164, 8.204, 6.527], [1.028, 6.289, 9.941], [6.709, 2.899, 16.914], [9.01, 0.696, 13.548], [9.857, 4.145, 10.005], [7.624, 4.59, 7.497], [2.114, 8.92, 10.14], [7.037, 7.466, 11.471], [4.203, 1.456, 12.328], [2.803, 0.908, 10.162], [8.337, 10.475, 7.757], [10.288, 6.881, 9.068], [7.386, 8.302, 8.805], [1.874, 3.933, 9.269], [8.463, 9.529, 10.911], [5.408, 3.419, 7.36], [9.9, 5.67, 8.062], [1.879, 8.691, 11.736], [5.904, 7.708, 14.409], [10.489, 1.35, 7.345], [3.357, 1.663, 6.065], [0.857, 4.681, 10.293], [8.288, 2.269, 6.425], [0.978, 4.666, 11.928], [2.733, 5.518, 14.368], [4.354, 3.948, 13.061], [7.923, 8.142, 10.312], [9.252, 4.658, 5.575], [2.946, 2.609, 7.346], [0.332, 9.541, 5.914], [2.508, 10.047, 12.445], [2.288, 4.052, 7.674], [7.985, 3.82, 6.107], [8.599, 2.178, 9.061], [8.459, 3.337, 10.169], [4.647, 9.438, 7.146], [2.756, 10.1, 9.219], [0.233, 6.815, 5.892], [1.908, 10.267, 7.864], [6.268, 4.406, 8.35], [8.918, 1.454, 7.663], [4.84, 5.424, 5.742], [4.45, 2.41, 13.629], [10.433, 8.205, 8.141], [5.382, 6.293, 13.623], [6.93, 4.072, 9.832], [7.622, 9.087, 7.42], [9.127, 7.037, 10.142], [4.16, 0.255, 6.293], [5.475, 5.844, 8.317], [9.631, 0.5, 15.018], [4.175, 7.852, 6.899], [10.364, 5.351, 6.53], [8.543, 8.26, 6.367], [1.026, 4.237, 6.673], [4.291, 5.165, 14.156], [0.508, 6.958, 14.889], [4.233, 2.712, 5.149], [8.376, 3.183, 11.767], [5.255, 3.833, 5.764], [2.257, 10.031, 15.932], [6.588, 0.156, 23.756], [4.023, -0.161, 18.688], [6.591, 3.656, 23.766], [1.336, 0.154, 23.757], [8.018, 7.676, 18.991], [2.632, 8.897, 23.388], [9.24, 6.302, 13.057], [9.505, 6.335, 18.656], [9.358, 1.904, 21.997], [7.862, -0.083, 18.732], [0.063, 8.791, 17.925], [8.356, 4.837, 19.078], [9.029, 7.156, 23.809], [6.636, 5.403, 21.804], [6.538, 5.449, 19.661], [5.484, 3.838, 20.043], [6.632, 8.906, 21.799], [1.7, 5.0, 19.723], [0.001, 0.156, 20.17], [2.466, 0.258, 19.85], [5.305, 0.027, 20.17], [6.637, 1.913, 21.802], [9.917, 9.378, 15.221], [1.468, 5.234, 16.074], [1.384, 5.4, 21.804], [2.634, 1.9, 23.39], [6.588, 7.157, 23.758], [6.68, 9.046, 19.734], [2.305, 6.987, 16.609], [7.884, 8.903, 23.383], [4.104, 8.899, 21.997], [-0.03, 0.154, 22.283], [7.885, 1.902, 23.387], [9.203, 6.784, 16.749], [7.885, 5.403, 23.39], [2.633, 5.398, 23.392], [-0.03, 7.153, 22.284], [3.778, 7.15, 23.814], [1.213, 1.867, 19.708], [3.782, 3.648, 23.816], [0.612, 5.241, 17.981], [5.218, 7.15, 22.287], [0.366, 7.069, 20.08], [4.107, 5.401, 22.004], [0.916, 6.446, 12.986], [1.336, 7.15, 23.76], [-0.027, 3.654, 22.287], [3.251, 5.589, 18.754], [1.167, 9.077, 19.68], [9.029, 0.151, 23.808], [9.356, 8.904, 21.991], [2.648, 3.238, 19.515], [3.777, 0.145, 23.81], [1.387, 1.91, 21.803], [5.574, 9.092, 18.012], [0.175, 3.582, 20.181], [0.56, 1.708, 17.791], [2.053, 1.643, 16.294], [5.224, 3.653, 22.291], [5.566, 7.249, 20.13], [1.091, 8.492, 16.235], [5.767, 5.526, 17.878], [4.109, 1.903, 22.003], [1.383, 8.901, 21.8], [9.032, 3.651, 23.81], [5.218, 0.151, 22.284], [-0.032, 4.475, 14.853], [8.935, 5.898, 14.956], [1.34, 3.653, 23.765], [6.074, 9.084, 13.58], [9.357, 5.403, 22.0], [5.929, 2.338, 14.347], [2.834, 8.683, 18.6], [10.23, 2.802, 13.11], [4.329, 7.193, 17.645], [4.009, 9.915, 14.324], [2.605, 7.395, 12.376], [2.447, 3.609, 16.526], [8.404, 9.011, 12.94], [7.166, 5.368, 12.093], [0.365, 8.342, 12.254], [4.371, 3.68, 18.087], [3.388, 1.782, 14.681], [8.309, 8.968, 17.021], [8.476, 1.88, 18.079], [4.768, 7.962, 15.515], [7.445, 7.437, 14.941], [5.003, 4.466, 15.502], [8.6, 0.717, 16.261], [3.708, 1.399, 17.536]]}, "run_times": ["melt and quench of 2 cells with the learned potential PET-MAD, 64 runs (163 atoms): 2,271 to 5,568 s each on 4 vCPUs (AMD EPYC, Intel Xeon).", "r²SCAN relaxation in VASP, 127 runs (163 atoms): 936 to 10,244 s each on 16 vCPUs (AMD EPYC, Intel Xeon).", "HSE06 single point in VASP, 4 runs (163 atoms): 1,462 to 2,427 s each on 16 vCPUs (AMD EPYC, Intel Xeon)."]}